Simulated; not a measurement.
{"formula": "C10H14CoN8O2", "space_group": "P-1", "property": "band gap and magnetic moments under pressure", "method": {"name": "r²SCAN+rVV10, from cells of slightly less and more volume with the shape and atoms relaxed, at 0 K", "program": "dft", "known_error": "In our tests of r²SCAN on nine mostly stiff crystals without moments, the gap's dE/d ln V was on average 1.0 eV from the measured one and its dE/dP 7 meV per GPa, though a soft crystal's error per GPa can be many times that, and those tests say nothing of a magnet's slopes."}, "notes": ["Its molecules, chains or layers are only weakly bound to one another, so the modulus, and any slope per GPa, is rough.", "The remaining notes are on the crystal's structure and ground state.", "Without a U, the gap in r²SCAN+rVV10 of a compound with moments on an open d shell can be several times too narrow.", "r²SCAN+rVV10 can choose the wrong magnetic order, or give one to a crystal that really has none."], "caution": "Some of these results are doubtful; see the notes after them.", "values": {"gap_slope_with_pressure_meV_per_GPa": -22.6, "gap_slope_with_log_volume_eV": 0.34, "least_direct_gap_slope_with_log_volume_eV": 0.22, "log_moment_slope_with_log_volume": 0.01, "hydrostatic_bulk_modulus_GPa": 14.9}, "structure": {"cell": {"a": 6.21, "b": 7.332, "c": 8.101, "alpha": 101.73, "beta": 105.94, "gamma": 100.51}, "sites": [["Co", "1a", 0, 0, 0], ["C", "2i", 0.1539, 0.8078, 0.5353], ["C", "2i", 0.2146, 0.6447, 0.9046], ["C", "2i", 0.2352, 0.3341, 0.8788], ["C", "2i", 0.4434, 0.1223, 0.288], ["C", "2i", 0.4333, 0.6867, 0.4036], ["O", "2i", 0.2357, 0.1231, 0.2607], ["N", "2i", 0.1723, 0.7903, 0.956], ["N", "2i", 0.2091, 0.1818, 0.9052], ["N", "2i", 0.273, 0.4942, 0.8361], ["N", "2i", 0.39, 0.7943, 0.5573], ["H", "2i", 0.0395, 0.6643, 0.5037], ["H", "2i", 0.096, 0.8719, 0.4259], ["H", "2i", 0.1454, 0.896, 0.6574], ["H", "2i", 0.3831, 0.3061, 0.5636], ["H", "2i", 0.335, 0.5361, 0.3651], ["H", "2i", 0.378, 0.7472, 0.291], ["H", "2i", 0.5019, 0.0489, 0.1829]], "relaxed_in": "r²SCAN+rVV10", "starting_structure": "a measured one from the Crystallography Open Database"}, "ground_state": {"method": "r²SCAN+rVV10", "program": "dft", "energy_above_hull_meV_per_atom": 226, "band_gap_eV": 1.63, "magnetic_order": "antiferromagnetic"}, "notes_on_the_results": {"notes": ["With 2% less and more volume (steps of 0.02 in ln V), and the shape and atoms relaxed, in the same magnetic order, the pressure changes by +0.32 and −0.28 GPa, which is a bulk modulus of 14.9 GPa. Each 1% of volume changes a by 0.37%, b by 0.16% and c by 0.49%, and the angles too.", "The r²SCAN+rVV10 gap changes by −7 meV when squeezed and by +6 meV when stretched, so dE/d ln V is 0.34 eV and dE/dP is −22.6 meV per GPa.", "The least direct gap changes by −5 meV when squeezed and by +3 meV when stretched, so its dE/d ln V is 0.22 eV and its dE/dP is −14.6 meV per GPa.", "The integral of the spin density's size, which is 0.09 μB per atom, changes by −0.02% when squeezed and by +0.02% when stretched, so d ln m/d ln V is 0.01.", "A slope of under 1 eV in the volume is within the method's error, so even its sign is unsure.", "The remaining notes are on the crystal's structure and ground state.", "Its volume ends 8% smaller and its cell's c ends 6% shorter than in the measured structure from which it began. The calculation leaves out thermal and zero-point expansion."]}, "run_times": {"this_property": ["r²SCAN+rVV10 relaxation in a fixed cell, 11 runs (70 atoms, 60 k-points, spin-polarised): from 3.4 min (4 steps) to 7.4 min (10 steps) on 16 vCPUs (AMD EPYC), summing to 60 min.", "r²SCAN+rVV10 single point with band energies, 3 runs (70 atoms, 60 k-points, bands at 66 k-points, spin-polarised): 1.7 to 2.0 min each on 16 vCPUs (AMD EPYC), summing to 5.6 min.", "Together these used 18 vCPU-hours."]}}